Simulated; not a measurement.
{"formula": "Lu2SiO5", "space_group": "C2/c", "property": "point defect", "of": {"defect": "interstitial H"}, "method": {"name": "HSE06 supercell at one k-point, with the atoms held where r²SCAN left them after a search in PBEsol, and corrected for its size", "program": "VASP 6.6.1, with our DFT code for the band gap and the permittivities, and pydefect 0.10.1 for the correction", "known_error": "Hydrogen's levels were 0.09 eV from measured ones on average in eight semiconductors, though in wide gaps it came out deep where a shallow state is also seen."}, "notes": ["Charges from +1 to −1 were calculated, in a supercell of 96 atoms whose images lie 10.2 Å apart. There, at one mean-value k-point, away from Γ, VASP relaxed twelve defect structures with PBEsol, and then, with r²SCAN, the best at each charge that the defect held. A relaxation stops, often at its first step in the second functional, once it is predicted to gain under 4 meV more in the first or 8 meV in the second, and that gain is counted. One that runs out of steps may have up to 50 meV left. The size correction (after Kumagai and Oba) uses a static permittivity of 9.4 to 12.2 by axis.", "Only its likeliest places were calculated, so a lower one may have been missed. Only the nearest neighbours are listed, so longer bonds may be left out.", "The remaining notes are on the crystal's structure and ground state.", "The gap in r²SCAN is typically 20 to 30% too narrow, by our tests."], "caution": "Some of these results are doubtful; see the notes after them.", "structure": {"cell": {"a": 14.256, "b": 6.641, "c": 10.225, "beta": 122.16}, "sites": [["Lu", "8f", 0.0371, 0.2438, 0.4675], ["Lu", "8f", 0.1408, 0.1225, 0.8371], ["Si", "8f", 0.1823, 0.4076, 0.3067], ["O", "8f", 0.0177, 0.0969, 0.8976], ["O", "8f", 0.0889, 0.4918, 0.1367], ["O", "8f", 0.1203, 0.2108, 0.325], ["O", "8f", 0.2018, 0.1502, 0.6769], ["O", "8f", 0.202, 0.4281, 0.9367]], "relaxed_in": "r²SCAN", "starting_structure": "a measured one from the Crystallography Open Database"}, "values": {"host_band_gap_eV": 6.25, "stable_charges": [1, -1], "transition_levels": [{"charges": "+1/-1", "above_valence_band_eV": 4.12, "below_conduction_band_eV": 2.13}]}, "ground_state": {"method": "r²SCAN", "program": "our DFT code", "energy_above_hull_meV_per_atom": 0, "magnetic_order": "none"}, "notes_on_the_results": {"notes": ["VASP then ran HSE06 on three of the defect's structures and on the perfect cell, with the atoms held. Those are the states that were stable in r²SCAN or might become so, and the hybrid hasn't tested any other charge. The valence-band top is the perfect cell's highest level, moved by r²SCAN's step from its k-point to the true top, and the gap of 6.3 eV is HSE06's by our DFT code.", "As the Fermi level rises through the gap, the defect's charge goes from +1 to −1. (+1/−1) lies 4.12 eV above the valence-band top and 2.13 eV below the conduction-band bottom. It takes more than one electron at once (negative U), and there the charge 0 lies 1.15 eV higher.", "Counting from the valence-band top, the study from r²SCAN's energies, in the same gap, has (+1/−1) at 4.02 eV.", "At a charge of +1, it has 1 O at 1.06 Å. At a charge of −1, it has 2 Lu at 2.24 Å and 6 O at 2.48 to 2.62 Å.", "HSE06 often makes so wide a gap too narrow, by a few tenths of an eV or, in the widest, by over 2 eV, so levels may lie further from one edge or both than is given, and one just inside the true gap may be missed.", "The remaining notes are on the crystal's structure and ground state.", "An estimate puts this formula's other structure higher. It rests on a stored DFT result in our DFT code's r²SCAN."]}, "run_times": {"this_property": ["Our DFT code, r²SCAN single point (32 atoms, 30 k-points): 24 s on 4 vCPUs (AMD EPYC).", "Our DFT code, HSE06 single point (32 atoms, 16 k-points): 1.9 min on 16 vCPUs (AMD EPYC).", "Our DFT code, r²SCAN single point with band energies (32 atoms, 60 k-points, bands at 4 k-points): 16 s on 16 vCPUs (AMD EPYC).", "Our DFT code, r²SCAN DFPT Γ-point phonons, permittivity and Born charges with their ground state (32 atoms, 30 k-points, further k-points of its own for the field's response): 1.9 min on 16 vCPUs (AMD EPYC).", "pydefect, finite-size charge corrections, 14 runs: 2 s each on 4 vCPUs, summing to 28 s.", "Its runs, timed or not, include those on the perfect crystal, and the semilocal search for the defect's structures."]}}